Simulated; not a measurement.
{"formula": "AgCuZrS3", "space_group": "Pnma", "property": "spin–orbit splittings at the band edges", "method": {"name": "r²SCAN with spin–orbit coupling", "program": "dft", "known_error": "In our tests on 11 semiconductors with no atom heavier than tellurium, r²SCAN's split-off energies were typically 5% under the measured ones (in Carrier and Wei, arXiv:cond-mat/0403409), while its gaps are usually too narrow, and its spin splittings have had only one test against measurement (Sakano et al., arXiv:1205.3005)."}, "notes": ["The bands, and so the gap, were made self-consistent with spin–orbit coupling, with no atom moved.", "The crystal has an inversion, which with time reversal keeps every level twofold, so no band's spins are split.", "Coordinates of k are in the reciprocal axes of the conventional cell.", "The remaining notes are on the crystal's structure and ground state.", "r²SCAN puts Cu's and Ag's filled d levels too high, so such a compound's gap is typically 0.6 to 1.1 eV too narrow, and can close."], "caution": "The crystal's structure or ground state is in some doubt; see the notes after the results.", "structure": {"cell": {"a": 9.858, "b": 3.727, "c": 13.179}, "sites": [["Ag", "4c", 0.1851, 0.25, 0.0395], ["Cu", "4c", 0.3538, 0.25, 0.7005], ["Zr", "4c", 0.381, 0.25, 0.2461], ["S", "4c", 0.1496, 0.25, 0.6113], ["S", "4c", 0.1407, 0.25, 0.3084], ["S", "4c", 0.5622, 0.25, 0.6232]], "relaxed_in": "r²SCAN", "starting_structure": "a calculated one from the Open Quantum Materials Database"}, "values": {"r²SCAN_gap_without_the_coupling_eV": 0.74, "r²SCAN_gap_with_the_coupling_eV": 0.74, "valence_top_at": "Γ", "conduction_bottom_at": "zone-boundary point k = (0.5, 0, 0)", "valence_spin_splitting_meV": 0, "valence_spin_splitting_coefficient_α_eV_Å": 0, "conduction_spin_splitting_meV": 0, "conduction_spin_splitting_coefficient_α_eV_Å": 0}, "ground_state": {"method": "r²SCAN", "program": "dft", "energy_above_hull_meV_per_atom": 5, "magnetic_order": "none"}, "notes_on_the_results": {"notes": ["Without the coupling, neither edge is a threefold level that lies clear of the other bands, so no split-off energy is given.", "The remaining notes are on the crystal's structure and ground state.", "The crystal's relaxation moved far from the starting structure."]}, "run_times": {"this_property": ["r²SCAN+SOC single point with band energies (24 atoms, 32 k-points, with a search for the band edges over many further k-points): 32 s on 16 vCPUs (Intel Xeon)."]}}